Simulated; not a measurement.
{"formula": "TlAuCl2F2", "space_group": "C2/c", "property": "refractive index and optical absorption", "method": {"name": "r²SCAN+rVV10 by independent particles, moved to HSE06's gap, without excitons, local fields, phonons or spin–orbit coupling", "program": "dft", "known_error": "In our tests on 54 crystals with direct gaps over 1.2 eV, it missed the refractive index measured below the gap by 3% on average, while Abbe numbers were about a quarter too high, and absorption near the edge was often only half the measured."}, "notes": ["Local fields would lower the index and the absorption most for light polarised perpendicular to its layers. In our tests on four layered semiconductors, that index less the one within the layers was 0.2 to 0.6 too high, so a large birefringence may be half the real one, and a small one many times too small or of the wrong sign. If p, d or f levels of Tl and Au form a band edge, spin–orbit coupling mixes them, which can brighten a weak or forbidden transition, though not one that parity forbids, and can shrink the spread between polarisations.", "The onsets share the error of HSE06's gap. In our tests on 150 semiconductors to which it gave 1 to 4 eV, HSE06 missed the measured gap by 0.3 eV on average, and was up to about 1 eV too narrow in ionic ones.", "In our tests on five halides of Tl or Pb, HSE06's gap with the coupling was 0.4 to 1.0 eV narrower than the measured one.", "Coordinates of k are in the reciprocal axes of the conventional cell.", "The remaining notes are on the crystal's structure and ground state.", "In our tests on compounds of Rh, Ir, Pd, Pt or Au with oxygen or a halogen, the gap in r²SCAN+rVV10 was typically 30 to 50% narrower than HSE06's, which may itself be too wide."], "caution": "Some of these results are doubtful; see the notes after them.", "values": {"refractive_index_at_long_wavelengths": 2.0, "electronic_permittivity": 4.01, "refractive_index_at_589_nm": 2.11, "refractive_index_at_589_nm_by_polarisation": {"at 38° from c": 2.03, "at 20° from a": 2.11, "along b": 2.18}, "birefringence_at_long_wavelengths": 0.109, "birefringence_at_589_nm": 0.148, "abbe_number": null, "onset_of_direct_absorption_at_1_per_μm_eV": 2.6, "onset_above_band_gap_eV": 0.11, "onset_of_direct_absorption_at_10_per_μm_eV": 3.03, "direct_absorption_at_589_nm_per_μm": 0, "efficiency_of_an_ideal_solar_cell_0.5_μm_thick_by_direct_absorption_percent": 10.4}, "structure": {"cell": {"a": 11.908, "b": 4.825, "c": 9.818, "beta": 107.47}, "sites": [["Tl", "4e", 0, 0.2058, 0.25], ["Au", "4c", 0.25, 0.25, 0], ["Cl", "8f", 0.1842, 0.0962, 0.6165], ["F", "8f", 0.0888, 0.3104, 0.8833]], "relaxed_in": "r²SCAN+rVV10", "starting_structure": "a calculated one, made by putting other elements into a structure from the Materials Project or the Crystallography Open Database and relaxing it with the learned potential PET-OMat"}, "ground_state": {"method": "r²SCAN+rVV10", "program": "dft", "energy_above_hull_meV_per_atom": 92, "magnetic_order": "none"}, "notes_on_the_results": {"notes": ["Every transition is moved up by 0.91 eV, which makes the least direct gap 2.49 eV, as in HSE06. That is also its band gap.", "The transition across r²SCAN+rVV10's least direct gap, at the zone-boundary point k = (0.5, 0.5, −0.5), is forbidden or nearly so: its Kane energy 2|p|²/m is under 0.01 eV. The first transition at that point whose mean Kane energy is 1 eV or more lies 2.61 eV higher.", "Some polarisation reaches 1 per μm at 2.57 eV, and at 2.94 eV all of them do, a spread of 0.37 eV. The first polarisation lies along b and the last at 32° from c, 90° apart.", "Up to 9 eV, the mean ε₂, smoothed by 0.1 eV, has peaks of 1.4 at 3.1 eV, 6.3 at 5.0 eV and 6.1 at 6.7 eV.", "The mean index rises by 0.1616 from 656 to 486 nm, for an Abbe number of 6.9, which doesn't count, since the crystal absorbs at or near those wavelengths.", "Sunlight (AM1.5G) offers 6.3 mA/cm² above the band gap of 2.49 eV, of which a film 500 nm thick on a mirror, with no reflection at its front, absorbs 5.2. With only the radiative loss of a perfect absorber with that gap, a film's efficiency would be 10.4%.", "Spin–orbit coupling, which is left out, widens the least direct gap by 0.07 eV, and may move the onsets by as much.", "The remaining notes are on the crystal's structure and ground state.", "The crystal's relaxation moved far from the starting structure."]}, "run_times": {"this_property": ["HSE06 single point with band energies (12 atoms, 36 k-points, bands at 3 k-points): 22 s on 16 vCPUs (Intel Xeon).", "r²SCAN+rVV10 single point with independent-particle optics (12 atoms, 72 k-points, 36-point k-mesh for the optics, 111 bands, k·p interpolation between the k-points): 1.8 min on 4 vCPUs (Intel Xeon).", "r²SCAN+rVV10 single point with independent-particle optics (12 atoms, 72 k-points, 1 k-point for the optics, 21 empty bands): 49 s on 4 vCPUs (Intel Xeon).", "Together these used 16 vCPU-minutes."]}}